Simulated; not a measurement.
{"title": "Cl* + H* → HCl(g), with one atom from each of two neighbouring top atoms that aren't dimerised (SiH–Cl and SiH–H) on otherwise H-covered Si(001)-2×1, strained by −3.0% in its plane", "sort": "recombinative desorption", "process": "epitaxy on Si from the vapour, or its doping, pretreatment or contamination", "equation": "Cl* + H* → HCl(g)", "surface": "H-covered Si(001)-2×1, strained by −3.0% in its plane: rows of dimers, of which one in eight is opened into two units like those of the dihydride. Each dangling bond bears H, except at the reacting site. The site is two neighbouring top atoms that aren't dimerised (Si and Si), of which the first bears Cl and the second H. Each also has an outer H. In this step one atom leaves each of the two, so that they can dimerise. Both can instead leave one of them, which for H₂ on Si has a far lower barrier, so this needn't be the face's own. In the equation, * marks a group on the surface.", "series": [{"series": "recombinative desorption, as the strain changes (reaction: Cl* + H* → HCl(g); crystal: Si; face: (001)-2×1; cover of the other sites: H; with one atom from each of two neighbouring top atoms that aren't dimerised (SiH–Cl and SiH–H))", "what_changes": "the strain", "here": "strained by −3.0% in its plane"}, {"series": "recombinative desorption, as the site changes (reaction: Cl* + H* → HCl(g); crystal: Si; face: (001)-2×1; cover of the other sites: H; strain: strained by −3.0% in its plane)", "what_changes": "the site", "here": "with one atom from each of two neighbouring top atoms that aren't dimerised (SiH–Cl and SiH–H)"}, {"series": "recombinative desorption, as the reaction changes (crystal: Si; face: (001)-2×1; cover of the other sites: H; site: two neighbouring top atoms that aren't dimerised; strain: strained by −3.0% in its plane)", "what_changes": "the reaction", "here": "Cl* + H* → HCl(g), with one atom from each of two neighbouring top atoms that aren't dimerised (SiH–Cl and SiH–H)"}, {"series": "recombinative desorption, as the crystal changes (reaction: Cl* + H* → HCl(g); face: (001)-2×1; cover of the other sites: H; site: two neighbouring top atoms that aren't dimerised; strain: strained by −3.0% in its plane)", "what_changes": "the crystal", "here": "Si, with one atom from each of two neighbouring top atoms that aren't dimerised (SiH–Cl and SiH–H)"}], "method": {"slab": "The slab has 7 atomic layers, and was built, before its strain, at the bulk's r²SCAN+rVV10 lattice constants. Its lowest two layers are held, as is the underside's ending of H. The top's reconstruction and cover were chosen, and weren't tested against others. For this record DFT relaxed all but the 64 held atoms of the slab's 162 (Si₁₁₂H₄₉Cl), in a periodic cell of 14.91 by 14.91 Å at 90° (2.22 nm²) that is 25 Å high.", "dft": "Plane-wave PAW DFT in our DFT code, with a cutoff of 510 eV (around which the plane waves fade out), the single k-point (0.25, 0.25), Gaussian smearing of 0.02 eV and a dipole correction. Each gas is one molecule in a box, at the same cutoff. Structures were converged on r²SCAN+rVV10's own forces, to 0.03 eV/Å unless a doubt says otherwise, by our optimiser, in which a learned potential only chooses the next point. Each energy is then a single point with a search for lower electronic states, magnetic ones included. The values in HSE06-D3(BJ), rev-vdW-DF2, RPBE and ωB97M-V are such single points on r²SCAN+rVV10's structures, and not those methods' own minima or saddles. RPBE has no dispersion term, so can put a state that dispersion binds, as it does a large adsorbed molecule, far too high.", "search": "Paths were searched with the potential PET-MAD (PET-MAD-S 1.6, learned from r²SCAN without spin), with D3(BJ) added. From 1 choice of reacting atoms it relaxed 95 poses with the bonds half made, tried to climb from 1 of them to saddles, and drove the bonds from 10 other starts, and found 4 paths, repeats included. One of the lowest paths was then tried in DFT. Each saddle has a negative curvature in DFT, and was followed down on both sides. A lower path, or another reaction altogether, may exist.", "clusters": "A value “on a cluster” is the slab's in ωB97M-V, plus the named method's less ωB97M-V's on H15ClSi9, which is cut from each structure around the reacting atoms, with H on its 12 cut bonds. A gas is its own cluster. Those runs are our DFT code's, all-electron and scalar-relativistic, with the functionals in x2c-TZVPPall with added diffuse functions, and with no counterpoise correction. CCSD(T) is on restricted Hartree–Fock orbitals, with a frozen core and frozen natural orbitals, in x2c-TZVPPall, and MP2 adds the step to x2c-QZVPPall with diffuse functions, without extrapolating. Whatever the cluster leaves out, such as most of a molecule's binding by dispersion, stays the hybrid's. As a test of the cut, the change from r²SCAN+rVV10 to ωB97M-V in the barrier differs by 0.02 eV between cluster and slab, or 1% of that value.", "zero_point_terms": "They are harmonic, from the vibrations of 10 atoms at and around the reacting bonds, with all the others held. Each is for r²SCAN+rVV10's own states, and needn't suit a method whose value is between others."}, "known_errors": ["This sort of step missed our check against measurements. Against 6 measured barriers to the desorption of H₂ from Si, Ge and diamond, and of HCl and HBr from Ge, with zero-point terms added and the lowest of our mechanisms for each, r²SCAN+rVV10 was off by 0.33 eV on average (15% of their mean size), and too high in 4. On the same structures the error was 0.34 eV (15%) in HSE06-D3(BJ), 0.43 eV (19%) in rev-vdW-DF2, 0.49 eV (21%) in RPBE. Of 8 differences over 0.3 eV between those cases, r²SCAN+rVV10 had the right sign in 8, and was off by 0.63 eV (39%) on average. Most of the references rest on desorption peaks with an assumed prefactor, and are uncertain by about 15%. The largest misses, on diamond, are each for one mechanism. ", "In 94 random steps of this kind, a second search with two to four times the tries found a path more than 0.1 eV lower, or one with no barrier, in 6, where barriers averaged 1.0 eV. Six slower ones hadn't ended, and neither search can find a mechanism that wasn't among its routes.", "On our structures, mostly of non-metals, VASP's single points repeated 133 of r²SCAN+rVV10's barriers to 0.008 eV on average (1% of their mean size), and 159 reaction energies to 0.012 eV (1%). A finer k-mesh moved such values by under 0.01 eV on average (under 1%), and by 0.17 eV at most.", "Energies are electronic ones, extrapolated to no smearing, with no zero-point, thermal or entropy terms and no spin–orbit coupling. They hold for this slab and coverage, and the slab's size wasn't varied for this case."], "reacting_bonds": {"site_and_mechanism": "the two groups join and leave", "bonds_to_form": ["Cl162–H161"], "bonds_to_break": ["Si12–H161"], "pairs_that_the_search_drew_together": ["Si11–Si12"], "bonds_free_to_break_or_stay": ["Si11–Cl162"]}, "outcome": "One saddle was found on the path.", "values": [{"quantity": "barrier", "definition": "The energy of the saddle less that of the surface before the step.", "eV": {"r²SCAN+rVV10": 2.03, "CCSD(T) on a cluster": 2.28, "HSE06-D3(BJ)": 2.11, "rev-vdW-DF2": 1.89, "RPBE": 1.9, "ωB97M-V": 2.28}, "agreement": "The slab's 4 methods with dispersion span 0.39 eV, or 19% of r²SCAN+rVV10's value.", "zero_point_term_to_add_eV": {"r²SCAN+rVV10": -0.09}}, {"quantity": "reverse barrier", "definition": "The energy of the saddle less that of the path's end.", "eV": {"r²SCAN+rVV10": 1.31, "CCSD(T) on a cluster": 1.58, "HSE06-D3(BJ)": 1.42, "rev-vdW-DF2": 1.21, "RPBE": 1.53, "ωB97M-V": 1.5}, "agreement": "The slab's 4 methods with dispersion span 0.29 eV, or 22% of r²SCAN+rVV10's value.", "zero_point_term_to_add_eV": {"r²SCAN+rVV10": -0.03}}, {"quantity": "reaction energy", "definition": "The energy of the products apart less that of the surface before the step. It's negative where the step releases energy. The surface after was relaxed from this path's end, and may not be in its lowest form.", "eV": {"r²SCAN+rVV10": 0.85, "CCSD(T) on a cluster": 0.85, "HSE06-D3(BJ)": 0.86, "rev-vdW-DF2": 0.8, "RPBE": 0.3, "ωB97M-V": 0.93}, "agreement": "The slab's 4 methods with dispersion agree on the sign, and span 0.13 eV, or 15% of r²SCAN+rVV10's value. RPBE, without dispersion, has the same sign as r²SCAN+rVV10.", "zero_point_term_to_add_eV": {"r²SCAN+rVV10": -0.07}}, {"quantity": "reaction energy before anything leaves", "definition": "The energy of the path's end less that of the surface before the step.", "eV": {"r²SCAN+rVV10": 0.72, "CCSD(T) on a cluster": 0.71, "HSE06-D3(BJ)": 0.7, "rev-vdW-DF2": 0.68, "RPBE": 0.37, "ωB97M-V": 0.78}, "agreement": "The slab's 4 methods with dispersion agree on the sign, and span 0.10 eV, or 14% of r²SCAN+rVV10's value. RPBE, without dispersion, has the same sign as r²SCAN+rVV10.", "zero_point_term_to_add_eV": {"r²SCAN+rVV10": -0.06}}, {"quantity": "desorption energy of what leaves", "definition": "The energy of the products apart less that of the path's end. It includes the surface's relaxation afterwards, and no barrier to it was searched for.", "eV": {"r²SCAN+rVV10": 0.13, "CCSD(T) on a cluster": 0.14, "HSE06-D3(BJ)": 0.16, "rev-vdW-DF2": 0.12, "RPBE": -0.07, "ωB97M-V": 0.14}, "agreement": "The slab's 4 methods with dispersion agree on the sign, and span 0.04 eV, or 31% of r²SCAN+rVV10's value. RPBE, without dispersion, has the opposite sign to r²SCAN+rVV10.", "zero_point_term_to_add_eV": {"r²SCAN+rVV10": -0.01}}], "rate_constants": {"about": "log₁₀ of rates in s⁻¹ over one saddle at one site, by harmonic transition-state theory. Each takes its method's energies, and r²SCAN+rVV10's quantum vibrations of the atoms that the zero-point terms cover, with those under 50 cm⁻¹ raised to that. The spread is that of the methods with dispersion. It isn't the whole error, since tunnelling, other paths, anharmonic motion and the other atoms' entropy are left out. None is given where a barrier is too low for the theory, or from a molecule that the method binds by under 3kT. They haven't been checked against measurements, and aren't rates of growth or etching.", "tables": [{"of": "From the surface before the step over the saddle.", "rates": [{"celsius": 400, "log10_per_second": {"r²SCAN+rVV10": -1.8, "CCSD(T) on a cluster": -3.7, "HSE06-D3(BJ)": -2.4, "rev-vdW-DF2": -0.8, "RPBE": -0.8, "ωB97M-V": -3.7}, "spread_in_decades": 2.9}, {"celsius": 600, "log10_per_second": {"r²SCAN+rVV10": 1.6, "CCSD(T) on a cluster": 0.1, "HSE06-D3(BJ)": 1.1, "rev-vdW-DF2": 2.4, "RPBE": 2.4, "ωB97M-V": 0.2}, "spread_in_decades": 2.3}, {"celsius": 800, "log10_per_second": {"r²SCAN+rVV10": 3.7, "CCSD(T) on a cluster": 2.5, "HSE06-D3(BJ)": 3.3, "rev-vdW-DF2": 4.4, "RPBE": 4.3, "ωB97M-V": 2.6}, "spread_in_decades": 1.9}, {"celsius": 1000, "log10_per_second": {"r²SCAN+rVV10": 5.2, "CCSD(T) on a cluster": 4.2, "HSE06-D3(BJ)": 4.9, "rev-vdW-DF2": 5.8, "RPBE": 5.7, "ωB97M-V": 4.2}, "spread_in_decades": 1.6}]}]}, "states": {"about": "All of these are r²SCAN+rVV10's, unless a key names another method. An atom's number is its place in the cell, and a bonded neighbour is any atom within about 1.3 times the sum of the covalent radii, which at a saddle can be a mere contact. Energies count from the surface before the step, with any arriving gas far away. An imaginary wavenumber is from DFT's curvature along a direction that the optimiser's model gave, so its size is a lower limit. Stiff vibrations are the harmonic ones above 1300 cm⁻¹, of the atoms around the reacting bonds alone. Bader's charges are left out where their basins were doubtful, and on a slab with covalent bonds between like atoms, where their signs can mislead. Löwdin's are on another scale, and are too positive by the electrons that their orbitals miss, as their mean shows. A slab's gap and edges are those of the whole thin slab at its k-points, surface states and underside included, so they aren't the material's own. Those points omit Γ, so they can overstate even the slab's gap, and serve only to compare states. Where a molecule has no bound empty level, its LUMO is a state of its box. The dipole is the whole cell's, and is positive where its positive end is on top.", "in_order": [{"state": "the surface before the step", "is": "a minimum", "energy_eV": 0.0, "lengths_Å": {"Cl162–H161": 2.62, "Si12–H161": 1.48, "Si11–Si12": 4.23, "Si11–Cl162": 2.07}, "stiff_vibrations_per_cm": [2183, 2192, 2241], "bonded_neighbours_Å": {"Si11": "H145 1.49, Cl162 2.07, Si27 2.32, Si23 2.32", "Si12": "H161 1.48, H146 1.49, Si24 2.32, Si28 2.32", "H161": "Si12 1.48", "Cl162": "Si11 2.07"}, "loewdin_charges_e": {"Si11": 0.49, "Si12": 0.27, "H161": -0.05, "Cl162": -0.24, "mean of all atoms": 0.04}, "gap_eV": {"r²SCAN+rVV10": 1.73, "HSE06-D3(BJ)": 2.21}, "band_edges_from_the_vacuum_eV": {"r²SCAN+rVV10": {"highest_filled": -5.23, "lowest_empty": -3.5}, "HSE06-D3(BJ)": {"highest_filled": -5.5, "lowest_empty": -3.29}}, "dipole_e_Å": 0.14}, {"state": "the path's start", "is": "a minimum", "energy_eV": 0.0, "lengths_Å": {"Cl162–H161": 2.62, "Si12–H161": 1.48, "Si11–Si12": 4.22, "Si11–Cl162": 2.07}}, {"state": "the saddle", "is": "a saddle", "energy_eV": 2.03, "lengths_Å": {"Cl162–H161": 1.96, "Si12–H161": 1.7, "Si11–Si12": 2.88, "Si11–Cl162": 3.17}, "angles_deg": {"Si12–H161–Cl162": 120, "Si11–Cl162–H161": 28}, "imaginary_wavenumber_per_cm": 552, "stiff_vibrations_per_cm": [1564, 2210, 2211], "bonded_neighbours_Å": {"Si11": "H145 1.48, H161 1.70, Si23 2.32, Si27 2.32, Si12 2.88", "Si12": "H146 1.48, H161 1.70, Si24 2.32, Si28 2.32, Si11 2.88", "H161": "Si11 1.70, Si12 1.70", "Cl162": "none"}, "loewdin_charges_e": {"Si11": 0.37, "Si12": 0.37, "H161": 0.03, "Cl162": -0.54, "mean of all atoms": 0.04}, "gap_eV": {"r²SCAN+rVV10": 1.7, "HSE06-D3(BJ)": 2.18}, "dipole_e_Å": -0.26}, {"state": "the path's end", "is": "a minimum", "energy_eV": 0.72, "lengths_Å": {"Cl162–H161": 1.28, "Si12–H161": 3.17, "Si11–Si12": 2.4, "Si11–Cl162": 4.15}, "stiff_vibrations_per_cm": [2142, 2151, 2914], "bonded_neighbours_Å": {"Si11": "H145 1.50, Si23 2.32, Si27 2.33, Si12 2.40", "Si12": "H146 1.49, Si24 2.32, Si28 2.33, Si11 2.40", "H161": "Cl162 1.28", "Cl162": "H161 1.28"}, "loewdin_charges_e": {"Si11": 0.14, "Si12": 0.14, "H161": 0.26, "Cl162": -0.18, "mean of all atoms": 0.04}, "gap_eV": {"r²SCAN+rVV10": 1.74, "HSE06-D3(BJ)": 2.22}, "dipole_e_Å": 0.13}, {"state": "the surface after the step", "is": "a minimum", "lengths_Å": {"Si11–Si12": 2.4}, "stiff_vibrations_per_cm": [2159, 2165], "bonded_neighbours_Å": {"Si11": "H145 1.49, Si23 2.33, Si27 2.33, Si12 2.40", "Si12": "H146 1.49, Si24 2.33, Si28 2.33, Si11 2.40"}, "loewdin_charges_e": {"Si11": 0.15, "Si12": 0.15, "mean of all atoms": 0.04}, "gap_eV": {"r²SCAN+rVV10": 1.74, "HSE06-D3(BJ)": 2.22}, "band_edges_from_the_vacuum_eV": {"r²SCAN+rVV10": {"highest_filled": -5.13, "lowest_empty": -3.39}, "HSE06-D3(BJ)": {"highest_filled": -5.39, "lowest_empty": -3.17}}, "dipole_e_Å": 0.26}, {"state": "the leaving gas", "is": "a molecule of HCl", "lengths_Å": {"Cl162–H161": 1.28}, "stiff_vibrations_per_cm": [2972], "bonded_neighbours_Å": {"H161": "Cl162 1.28", "Cl162": "H161 1.28"}, "loewdin_charges_e": {"H161": 0.28, "Cl162": -0.19, "mean of all atoms": 0.05}, "homo_lumo_gap_eV": {"r²SCAN+rVV10": 7.77, "HSE06-D3(BJ)": 8.29}}]}, "structures": {"about": "Positions in Å of the reacting groups and the atoms that hold them, with the vacuum along +z. The slab is periodic in its plane, so two bonded atoms may be printed a cell apart. The minima and saddles are r²SCAN+rVV10's.", "the path's start": "Si11 7.11 7.46 15.25; Si12 11.33 7.46 15.29; Si23 7.51 5.57 13.95; Si24 11.15 5.58 13.94; Si27 7.51 9.34 13.95; Si28 11.15 9.33 13.94; H145 5.64 7.45 15.47; H146 12.69 7.46 15.91; H161 10.33 7.46 16.39; Cl162 7.84 7.46 17.19", "the saddle": "Si11 7.88 7.42 15.20; Si12 10.76 7.42 15.20; Si23 7.57 5.55 13.89; Si24 11.08 5.55 13.89; Si27 7.54 9.37 13.99; Si28 11.11 9.38 13.99; H145 7.20 7.26 16.51; H146 11.45 7.27 16.51; H161 9.32 7.83 16.01; Cl162 9.32 9.21 17.39", "the path's end": "Si11 8.12 7.45 15.19; Si12 10.52 7.45 15.19; Si23 7.55 5.59 13.93; Si24 11.10 5.59 13.93; Si27 7.55 9.33 13.95; Si28 11.10 9.33 13.95; H145 7.55 7.44 16.57; H146 11.10 7.44 16.57; H161 9.25 8.26 17.98; Cl162 9.32 9.31 18.70"}, "run_times": ["relaxations with the learned potential PET-MAD and D3(BJ) (162 atoms): 39 s on 8 vCPUs (Intel Xeon).", "search for the step's paths with the learned potential PET-MAD and D3(BJ) (162 atoms): 2,999 s on 16 vCPUs (AMD EPYC).", "r²SCAN+rVV10 relaxation in our DFT code, with the learned potential PET-MAD choosing the steps, 2 runs (160 to 162 atoms): 34 to 72 s each on 16 vCPUs (AMD EPYC).", "r²SCAN+rVV10 single point in our DFT code, with a search for lower electronic states, 6 runs (160 to 162 atoms): 100 to 391 s each on 16 vCPUs (AMD EPYC, Intel Xeon).", "r²SCAN+rVV10 search for saddles and their ends in our DFT code, with the learned potential PET-MAD choosing the steps (162 atoms): 1,757 s on 16 vCPUs (AMD EPYC).", "r²SCAN+rVV10 relaxation of a molecule in our DFT code, with the learned potential PET-MAD choosing the steps (2 atoms): 22 s on 8 vCPUs (AMD EPYC).", "r²SCAN+rVV10 single point of a molecule in our DFT code, with a search for lower electronic states (2 atoms): 24 s on 8 vCPUs (AMD EPYC).", "rev-vdW-DF2 single point of a molecule in our DFT code, with a search for lower electronic states (2 atoms): 20 s on 8 vCPUs (Intel Xeon).", "RPBE single point of a molecule in our DFT code, with a search for lower electronic states (2 atoms): 10 s on 8 vCPUs (AMD EPYC).", "HSE06-D3(BJ) single point of a molecule in our DFT code, with a search for lower electronic states (2 atoms): 18 s on 8 vCPUs (AMD EPYC).", "ωB97M-V single point of a molecule in our DFT code, with a search for lower electronic states (2 atoms): 54 s on 8 vCPUs (Intel Xeon).", "rev-vdW-DF2 single point in our DFT code, with a search for lower electronic states (162 atoms): 88 s on 16 vCPUs (Intel Xeon).", "RPBE single point in our DFT code, with a search for lower electronic states (162 atoms): 66 s on 16 vCPUs (Intel Xeon).", "HSE06-D3(BJ) single point in our DFT code, with a search for lower electronic states (162 atoms): 20 s on one H200.", "ωB97M-V single point in our DFT code, with a search for lower electronic states (162 atoms): 65 s on one H200.", "rev-vdW-DF2 single points on 3 structures in our DFT code, with a search for lower electronic states (162 atoms): 284 s on 16 vCPUs (AMD EPYC).", "RPBE single points on 3 structures in our DFT code, with a search for lower electronic states (162 atoms): 182 s on 16 vCPUs (AMD EPYC).", "HSE06-D3(BJ) single points on 3 structures in our DFT code, with a search for lower electronic states (162 atoms): 58 s on one H200.", "ωB97M-V single points on 3 structures in our DFT code, with a search for lower electronic states (162 atoms): 191 s on one H200.", "r²SCAN+rVV10 force constants by finite differences in our DFT code, 4 runs (160 to 162 atoms): 661 to 1,160 s each on 16 vCPUs (AMD EPYC, Intel Xeon).", "r²SCAN+rVV10 force constants by finite differences in our DFT code (2 atoms): 39 s on 8 vCPUs (Intel Xeon).", "single points of a molecule or a capped cluster in HSE06-D3(BJ), ωB97M-V, r²SCAN+rVV10, in a triple-zeta basis, in our DFT code, 5 runs (2 to 25 atoms): 7 to 75 s each on 8 vCPUs (Intel Xeon).", "CCSD(T) of a molecule or a capped cluster in a triple-zeta basis, with MP2 in a quadruple-zeta one, in our DFT code, 4 runs (23 to 25 atoms): 59 to 191 s each on 32 vCPUs (AMD EPYC, Intel Xeon).", "CCSD(T) of a molecule or a capped cluster in a triple-zeta basis, with MP2 in a quadruple-zeta one, in our DFT code (2 atoms): 5 s on 8 vCPUs (Intel Xeon)."]}